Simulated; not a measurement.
{"defect": "a vacancy of O", "passivant": "F", "place": "0.2 Å into the amorphous HfO₂ from interface 1, amorphous InGa₃Zn₂O₈ under amorphous HfO₂", "stack": "amorphous HfO₂ on amorphous InGa₃Zn₂O₈", "series": ["the passivants of one O vacancy (at O113, a vacancy of O) in a stack of amorphous HfO₂ on amorphous InGa₃Zn₂O₈, by the passivant", "F at the O vacancy of amorphous HfO₂ in a stack of amorphous HfO₂ on amorphous InGa₃Zn₂O₈, by its depth at interface 1, amorphous InGa₃Zn₂O₈ under amorphous HfO₂", "F, at the vacancy that O113 leaves in a stack of amorphous HfO₂ on amorphous InGa₃Zn₂O₈, and in stacks made from the same glass, by the channel's share of In among In and Ga"], "model": "The clean cell has 260 atoms and is 11.0 × 11.0 Å in the plane. It repeats 14 Å of amorphous InGa₃Zn₂O₈ and 12 Å of amorphous HfO₂, with no vacuum. The periodic stack has 14 Å of amorphous InGa₃Zn₂O₈ and 12 Å of amorphous HfO₂, with two abrupt interfaces and no hydrogen. Both glasses were melted and quenched together, with walls to keep their cations from mixing, on the learned potential NEP89, and then annealed on the learned potential PET-MAD, while a restraint kept the layers from polarising along the normal. This one was chosen from 8 that r²SCAN relaxed, by their energies, gaps, built-in fields and odd coordinations. It was quenched as InGaZnO₄, and Ga then replaced half of the In, evenly in depth and on the sites with fewer neighbours. r²SCAN aged it by keeping whichever of 601 local disturbances lowered it, and relaxed its atoms and its period at a fixed area. The glass rearranged on that replacement, with atoms moving by up to 2.3 Å, so a site may have other neighbours than in the InGaZnO₄ stack. It is one model of many possible local structures.", "method": "Plane-wave PAW DFT in our DFT code, with waves that fade out about a cutoff of 510 eV and end at 561, the one k-point (¼, ¼, ¼) and 0.01 eV of Gaussian smearing. The meta-GGA r²SCAN and the screened hybrid HSE06 each relaxed all the atoms, at a fixed lattice. The learned potential PET-MAD, which knows no charge, relaxed 36 starts of the bare defect and 46 with the passivant, and proposed their forms. Rough neutral single points, and then the relaxed states' orbitals, suggested which charges could be stable with the Fermi level between about 0.0 and 4.5 eV on HSE06's scale below. No charge past ±4 was tried, nor past ±2 in a cell that differs from the clean one only by an O atom or an added H. r²SCAN relaxed the likeliest forms, and any that were built by rule, with the charge +2, +1 or 0 when bare and +1 or 0 with the passivant. In each charge that the bare defect or the passivated one held, it also relaxed any new form among the lowest two that another learned potential found from those forms and 32 or more distortions. For the bare and the passivated defect that search had two rounds, whose starts and forms are counted together, repeats included. The second had more and other distortions, and handed up to twice as many forms to r²SCAN. HSE06 relaxed the lowest of them, and further starts. Each charge's lowest state was then solved again with a free spin and a search for lower electronic states. A charge counts only if it stays at the defect, and its periodic images are removed by this study's own solution of Komsa and Pasquarello's model for layered dielectrics. The single points are only of the charges that HSE06 holds. So small a cell can't show a shallow level. A layer's band edges are calculated apart, in the same functional on a k-mesh, and lined up by the potential at its inner atoms. They are the bulk material's, and lack a thin layer's confinement, though a monolayer's are those of the lone sheet. A crystal's have r²SCAN's shift from spin–orbit coupling, which nothing else has, and a glass's lie in the tails of its bands. No energy has vibrations or temperature.", "known_errors": "Against 10 measured activation energies of H₂'s reaction with dangling bonds and of the H's loss, with zero-point terms, HSE06 was 0.35 eV off on average (16% of their size). That missed our marks, but beat predicting no change between like cases. The others' mean misses were: HISS 0.36 eV (17%), r²SCAN 0.39 eV (18%). At the Si and Ge of a channel, its barriers counted from H₂ in the gas were on average 0.33 eV too low (21%), and its energies to free an H atom 0.48 eV too high (18%). Some of the measured barriers count from H₂ dissolved in the oxide, which could move that first error by 0.1 eV (6%) either way. Those are all in Si, SiGe, SiC or SiO₂, and no other material's, passivant's or step's energy was checked. r²SCAN's anharmonic X–H stretches were on average 2.6% from 12 measured ones, some of them on free surfaces. That failed our check, as it did no better between like cases than predicting no change. Against 10 measured levels of dangling bonds at Si and SiC under SiO₂, HSE06 was 0.58 eV off on average (28% of the gap). That failed our check, as it did no better between like cases than predicting no change. On Si its +1/0 levels were on average 0.31 eV too low (28%), and its 0/−1 levels 0.13 eV too high (12%). On SiC those of a C adatom over a second-layer C, which may not be the measured centre, were 2.01 eV too high (62%). Against 46 measured levels of main-group defects in bulk crystals, placed in the middle of such stacks' channels, HSE06 gave a value for 43, and was 0.13 eV off on average (7% of the gap). That missed our marks, but beat predicting no change between like cases. Against 24 measured levels of transition metals placed likewise, HSE06 was 0.18 eV off on average (13% of the gap). That passed our check. Against 9 measured levels in insulators, which are less surely assigned, HSE06 gave a value for 7, and was 0.54 eV off on average (8% of the insulator's calculated gap), mostly too low. That missed our marks, but beat predicting no change between like cases. Against 36 measured valence offsets at insulators, HSE06 was 0.73 eV off on average (36% of their size), mostly too low. That missed our marks, but beat predicting no change between like cases. HSE06's isotropic hyperfine couplings were a median of 22% from 9 measured ones. That missed our marks, but beat predicting no change between like cases. A 4×4 k-mesh moved r²SCAN's formation energies of seven defects by up to 0.03 eV (about 1%) in a stack on Si that is 12 Å wide, and a Si vacancy's by 0.18 eV (about 5%) in one of 11 Å. The search for forms had one round unless the method says two, and it can miss a lower one, above all in a glass. After one round, a harder search put some charge over 0.1 eV lower in r²SCAN in 18 of 70 random defects, by 0.55 eV on average (19% of those formation energies) and up to 1.3. After two, a third round did so in 8 of 50 others, by 0.47 eV on average (23% of those formation energies) and up to 1.0. A state with fewer than two unpaired electrons had our DFT code's light search for lower electronic states, and its standard one lowered none of 180 such states. In 139 defects, VASP's r²SCAN levels on the same structures differed by 0.02 eV on average (0.8% of the first layer's HSE06 gap). In 73 cases drawn at random, a wider search from another seed found a passivated form over 0.1 eV lower in r²SCAN for 21, by up to 3.44 eV (74% of its binding energy). In 69 cases, VASP's r²SCAN binding energy on the same structures differed by 0.03 eV on average (0.5%).", "notes": ["The lone interstitial: In HSE06's charge −1 it brings the new bonds O64–Hf173, O89–Hf174, O136–Hf147, Hf142–F261, Hf159–O199, Hf175–F261 and Hf180–F261. Charge +1 is lower in part of the gap, with holes in a new bond between two of the stack's anions beside the F. At the valence edge only the ion is used, since such a glass can trap holes in that way by itself.", "In HSE06 the valence band of amorphous HfO₂ reaches into the gap of amorphous InGa₃Zn₂O₈, to 0.56 eV, so a level or a Fermi level under that lies in that band.", "Bare: In HSE06's charge +2 the stack has rebonded well beyond the defect, and an atom over 5 Å away has moved by over 1 Å. Its energy and levels include that rearrangement.", "Bare: No vacancy was annealed. An ionic glass can close up around an ionised one, so charge +2 may reach lower forms, which would raise its levels. In two bulk cells of amorphous IGZO, anneals gained 0.5 to 0.9 eV, though much of that may have been the glass's own ageing.", "Bare: The defect may have further levels in its own layer's wider gap, since a charge whose orbital lies in the bands of amorphous InGa₃Zn₂O₈ can't be kept on it here.", "Bare: At a level outside the gap of amorphous InGa₃Zn₂O₈, one of the two charges would in time give its carrier to those bands. It stays at the defect here, since this thin cell's gap is wider or its own atoms hold it.", "With the passivant: Other charges were tried only in r²SCAN, which gave none that HSE06 took up. This cell can't show a shallow level.", "With the passivant: The defect may have further levels in its own layer's wider gap, since a charge whose orbital lies in the bands of amorphous InGa₃Zn₂O₈ can't be kept on it here."], "conventions": "Edges, levels and orbitals count from each functional's own valence edge of amorphous InGa₃Zn₂O₈, where that layer comes nearest to the bare defect, though a lone interstitial inside that layer counts from the edge at its own place. A built-in field makes that edge vary with depth, which moves any energy that changes the charge. A binding energy is what it takes to remove the passivant, and a reaction energy is negative where passivation gives energy off. An energy at an edge or at mid-gap has the Fermi level there in amorphous InGa₃Zn₂O₈, and each defect in its lowest held charge. Atoms keep their numbers in the clean stack, added ones follow those, and z runs across the layers. Each near atom is at its periodic image nearest the defect, so a bond may cross the cell's edge. An IAO charge is an atom's charge in our DFT code's intrinsic atomic orbitals.", "band_edges_eV": {"HSE06": {"amorphous InGa₃Zn₂O₈": {"valence": 0.0, "conduction": 2.86}, "amorphous HfO₂": {"valence": 0.56, "conduction": 6.11}}, "HISS": {"amorphous InGa₃Zn₂O₈": {"valence": 0.0, "conduction": 3.81}, "amorphous HfO₂": {"valence": 0.59, "conduction": 6.95}}, "TASK": {"amorphous InGa₃Zn₂O₈": {"valence": 0.0, "conduction": 2.71}, "amorphous HfO₂": {"valence": 0.42, "conduction": 5.74}}, "r²SCAN": {"amorphous InGa₃Zn₂O₈": {"valence": 0.0, "conduction": 1.71}, "amorphous HfO₂": {"valence": 0.45, "conduction": 4.89}}}, "binding_energy_eV": {"against a free F atom": {"at mid-gap": {"HSE06": 2.92, "HISS": 3.0, "r²SCAN": 3.62}, "at the conduction edge": {"HSE06": 4.35, "HISS": 4.9, "r²SCAN": 4.48}}, "against interstitial F, as found at one place 4.0 Å into the amorphous HfO₂": {"at the valence edge, with that as the fluoride ion": {"HSE06": 0.7, "r²SCAN": 0.72}, "at mid-gap, with that as the fluoride ion": {"HSE06": 0.7, "r²SCAN": 0.72}, "at the conduction edge, with that as the fluoride ion": {"HSE06": 0.7, "r²SCAN": 0.72}, "at mid-gap, with that in its lowest charge, which in HSE06 is +1": {"HSE06": 0.52, "r²SCAN": 0.72}}}, "reaction_energy_at_mid-gap_eV": {"exchanging atoms with F₂ molecules": {"HSE06": -2.14, "HISS": -2.35, "r²SCAN": -2.77}, "from HF, giving off 1/2 H₂": {"HSE06": 0.76, "HISS": 0.69, "r²SCAN": 0.05}}, "effect on the gap of amorphous InGa₃Zn₂O₈": {"bare, it has the charge +2 across the gap, as a fixed charge or an ionised donor; with the passivant, it has the charge +1 across the gap, as a fixed charge or an ionised donor": ["HSE06", "HISS", "r²SCAN"]}, "lowest_held_charges_as_the_Fermi_level_rises_through_that_gap": {"bare": {"HSE06": ["+2"], "HISS": ["+2"], "TASK": ["+2"], "r²SCAN": ["+2"]}, "passivated": {"HSE06": ["+1"], "HISS": ["+1"], "r²SCAN": ["+1"]}}, "charge_transition_levels_eV": {"bare": {"+2/0": {"HSE06": 3.86, "HISS": 4.52, "TASK": 3.31, "r²SCAN": 2.97}}, "passivated": "No deep level was found."}, "agreement_of_the_functionals": {"spread_of_the_binding_energy_at_mid-gap": "0.70 eV, or 24% of HSE06's binding energy", "all_give_the_reaction_with_the_elements_one_sign": true, "all_give_one_effect_on_the_gap": true}, "bare_at_mid-gap_in_HSE06": [{"charge": "+2", "net_spin_moment_mu_B": 0, "atoms": [{"atom": "Hf144", "bonds_angstrom": {"O193": 2.007, "O128": 2.008, "O91": 2.028, "O237": 2.049, "O212": 2.17, "O195": 2.194}, "iao_charge": 1.53, "iao_charge_in_the_clean_stack": 1.48}, {"atom": "Hf178", "bonds_angstrom": {"O88": 1.937, "O193": 1.986, "O242": 2.099, "O137": 2.117, "O117": 2.19, "O97": 2.47, "O252": 2.775}, "iao_charge": 1.55, "iao_charge_in_the_clean_stack": 1.55}, {"atom": "In23", "bonds_angstrom": {"O90": 2.08, "O114": 2.09, "O259": 2.229, "O91": 2.244, "O212": 2.318, "O196": 2.356}, "iao_charge": 1.2, "iao_charge_in_the_clean_stack": 1.18}, {"atom": "Ga2", "bonds_angstrom": {"O78": 1.877, "O249": 1.9, "O90": 1.911, "O212": 1.993, "O195": 2.099}, "iao_charge": 1.08, "iao_charge_in_the_clean_stack": 1.06}, {"atom": "O91", "bonds_angstrom": {"Hf144": 2.028, "Hf147": 2.029, "In23": 2.244}, "bond_angles_degrees": [102.3, 104.1, 143.9], "iao_charge": -0.78, "iao_charge_in_the_clean_stack": -0.76}, {"atom": "O114", "bonds_angstrom": {"Ga33": 1.895, "Zn51": 1.985, "In23": 2.09}, "bond_angles_degrees": [91.7, 93.8, 104.0], "iao_charge": -0.97, "iao_charge_in_the_clean_stack": -0.94}, {"atom": "Hf161", "bonds_angstrom": {"O229": 1.989, "O137": 2.042, "O72": 2.043, "O210": 2.136, "O213": 2.144}, "iao_charge": 1.64, "iao_charge_in_the_clean_stack": 1.66}, {"atom": "Hf164", "bonds_angstrom": {"O221": 1.925, "O248": 2.014, "O198": 2.101, "O88": 2.114, "O117": 2.132, "O73": 2.461}, "iao_charge": 1.57, "iao_charge_in_the_clean_stack": 1.61}], "distances_across_the_defect_angstrom": {"Hf144–In23": 3.37, "Hf144–Hf178": 3.53, "Hf178–In23": 4.43}, "new_bonds_angstrom": {"O73–Hf164": 2.46, "Hf173–O201": 2.24, "Hf178–O242": 2.1, "Hf178–O252": 2.77}, "broken_bonds_angstrom": {"Ga2–O91": 2.72, "O114–Hf161": 2.88, "Hf164–O201": 3.55, "Hf166–O221": 3.18, "Hf172–O242": 3.23, "Hf176–O221": 3.01, "Hf179–O193": 3.75}, "largest_move_of_a_host_atom_angstrom": {"within 5 Å": 1.35, "beyond": 1.04}, "included_correction_for_periodic_images_eV": 0.07}], "passivated_in_HSE06": [{"charge": "+1", "net_spin_moment_mu_B": 0, "atoms": [{"atom": "F261", "bonds_angstrom": {"Hf144": 2.182, "Hf178": 2.268}, "bond_angles_degrees": [96.0], "iao_charge": -0.51}, {"atom": "Zn57", "bonds_angstrom": {"O73": 1.914, "O85": 1.914, "O237": 1.938}, "bond_angles_degrees": [98.0, 109.9, 147.4], "iao_charge": 1.52, "iao_charge_in_the_clean_stack": 1.52}, {"atom": "O193", "bonds_angstrom": {"Hf178": 2.056, "Hf144": 2.089, "Hf179": 2.162}, "bond_angles_degrees": [101.5, 105.8, 116.5], "iao_charge": -0.78, "iao_charge_in_the_clean_stack": -0.83}, {"atom": "O89", "bonds_angstrom": {"Hf172": 1.927, "Hf147": 1.985}, "bond_angles_degrees": [127.0], "iao_charge": -0.74, "iao_charge_in_the_clean_stack": -0.81}, {"atom": "Hf173", "bonds_angstrom": {"O136": 2.02, "O139": 2.044, "O210": 2.085, "O229": 2.087, "O64": 2.24, "O243": 2.279}, "iao_charge": 1.57, "iao_charge_in_the_clean_stack": 1.55}, {"atom": "Hf172", "bonds_angstrom": {"O89": 1.927, "O187": 2.031, "O232": 2.034, "O97": 2.082, "O243": 2.117}, "iao_charge": 1.53, "iao_charge_in_the_clean_stack": 1.55}, {"atom": "O242", "bonds_angstrom": {"Hf170": 1.97, "Hf147": 2.092, "Hf178": 2.135}, "bond_angles_degrees": [99.5, 111.1, 149.1], "iao_charge": -0.74, "iao_charge_in_the_clean_stack": -0.75}], "new_bonds_angstrom": {"O64–Hf173": 2.24, "Hf144–F261": 2.18, "Hf178–O242": 2.13, "Hf178–F261": 2.27}, "broken_bonds_angstrom": {"Zn57–O193": 2.53, "O89–Hf173": 3.06, "Hf172–O242": 3.3}, "largest_move_of_a_host_atom_angstrom": {"within 5 Å": 1.02, "beyond": 0.42}, "included_correction_for_periodic_images_eV": 0.01, "near_atoms_angstrom": {"F261": [0.0, 0.0, 0.0], "Hf144": [1.88, 1.09, 0.19], "Hf178": [-0.22, -0.49, 2.2], "In23": [0.92, -1.3, -1.82], "O193": [0.78, 1.29, 1.95], "O212": [1.54, 0.92, -1.99], "O91": [2.55, -0.77, -0.35], "O114": [-1.01, -2.25, -1.19], "O242": [1.18, -2.0, 1.63], "O117": [-2.05, 0.54, 1.97], "O137": [-1.33, -2.3, 1.7], "Zn51": [-2.17, -0.9, -2.12], "O237": [1.15, 2.96, -0.23], "Zn57": [-0.5, 3.12, 0.77], "O196": [-0.54, -0.23, -3.25], "O257": [-3.25, -0.45, -0.66], "Ga12": [0.13, 1.49, -3.0], "Hf147": [2.89, -2.54, 0.55], "O97": [1.76, -0.45, 3.48], "Hf170": [0.29, -3.58, 2.39], "O85": [-1.86, 3.91, -0.33], "O73": [-1.34, 3.41, 2.47], "Hf179": [2.34, 1.73, 3.39], "O210": [-3.93, -2.53, 1.13], "O89": [4.1, -1.83, 1.95], "Hf172": [3.62, -1.34, 3.75], "O187": [3.93, 0.58, 4.33], "O229": [-3.24, -4.91, 1.56], "O139": [-3.26, -3.24, 3.99], "O232": [2.72, -2.8, 4.84], "Hf173": [-4.67, -3.8, 2.61], "O136": [4.75, -4.77, 1.82], "O243": [5.24, -2.62, 4.23], "O64": [-4.53, 5.37, 3.89]}}], "higher_forms_with_the_passivant": {"charge +1": {"HSE06": [{"eV_higher": 0.11, "net_spin_moment_mu_B": 0, "new_bonds_angstrom": {"In23–F261": 2.4, "Hf144–F261": 2.16, "Hf178–O242": 2.48, "Hf178–F261": 2.26}}], "r²SCAN": [{"eV_higher": 0.07, "net_spin_moment_mu_B": 0, "new_bonds_angstrom": {"In23–F261": 2.38, "Hf144–F261": 2.16, "Hf178–O242": 2.44, "Hf178–F261": 2.26}}]}}, "charges_tried_and_not_held_with_the_passivant": {"r²SCAN": {"0": "an electron lay in the stack's own empty states, wholly or in part"}}, "run_times": ["r²SCAN relaxation in our DFT code, 42 runs (259 to 261 atoms): 140 to 1,192 s each on 16 vCPUs (AMD EPYC, Intel Xeon).", "search of the defect's forms with the learned potential PET-MAD, 6 runs (259 to 261 atoms): 162 to 950 s each on 16 vCPUs (AMD EPYC, Intel Xeon).", "r²SCAN single point with a search for lower states in our DFT code, 9 runs (259 to 261 atoms): 153 to 285 s each on 32 vCPUs (AMD EPYC).", "r²SCAN rough single points on the proposed forms in our DFT code, 10 runs (259 to 261 atoms): 144 to 268 s each on 16 vCPUs (AMD EPYC).", "relaxations with a learned potential, and not DFT, 12 runs (259 to 261 atoms): 9 to 16 s each on one shared H100.", "HSE06 relaxation in our DFT code, 5 runs (260 to 261 atoms): 300 to 962 s each on 32 vCPUs (AMD EPYC).", "HSE06 single point with a search for lower states in our DFT code (260 atoms): 1,134 s on 32 vCPUs (AMD EPYC).", "HSE06 relaxation in our DFT code, 5 runs (259 to 261 atoms): 26 to 63 s each on one H200.", "HSE06 relaxation in our DFT code (259 atoms): 25 s on one H100.", "HSE06 single point with a search for lower states in our DFT code, 5 runs (259 to 261 atoms): 59 to 62 s each on one H200.", "HISS single point with a search for lower states in our DFT code (259 atoms): 78 s on one H200.", "HISS single point with a search for lower states in our DFT code (260 atoms): 1,857 s on 32 vCPUs (Intel Xeon).", "HISS single point with a search for lower states in our DFT code, 2 runs (259 to 260 atoms): 84 to 101 s each on one H100.", "TASK single point with a search for lower states in our DFT code, 3 runs (259 to 260 atoms): 168 to 363 s each on 32 vCPUs (AMD EPYC).", "HSE06 single point with a search for lower states in our DFT code (261 atoms): 66 s on one H100."]}